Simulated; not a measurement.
{"formula": "NiPdGe", "space_group": "P4/nmm", "property": "Bader charges", "method": {"name": "r²SCAN, with Bader's analysis of the density", "program": "our DFT code", "known_error": "In our tests on over 100 crystals, our DFT code's and VASP's mean charges of an element differed by 0.01 e in the median, and by about 0.3 e at most, in perchlorates, where our DFT code's match a calculation with all the electrons."}, "notes": ["A Bader charge is not an oxidation state: in a salt it's usually smaller, and in an alloy it also counts how the atoms share the space.", "Our own script averages the atoms' charges, and gives any maximum of the density on a bond between two like atoms of a non-metal or metalloid to those atoms.", "Electrons between the atoms, as in an electride, count as an atom's unless the density has a maximum there."], "caution": "The crystal's structure or ground state is in some doubt; see the notes after the results.", "values": {"mean_charges_e": {"Ni": -0.07, "Pd": -0.19, "Ge": 0.26}, "mean_basin_volumes_Å3": {"Ni": 11.0, "Pd": 16.5, "Ge": 13.0}}, "structure": {"origin_choice": 2, "cell": {"a": 3.609, "c": 6.215}, "sites": [["Ni", "2a", 0.75, 0.25, 0], ["Pd", "2c", 0.25, 0.25, 0.3603], ["Ge", "2c", 0.25, 0.25, 0.756]], "relaxed_in": "r²SCAN", "starting_structure": "a calculated one from the Materials Project"}, "ground_state": {"method": "r²SCAN", "program": "our DFT code", "energy_above_hull_meV_per_atom": 0, "magnetic_order": "none"}, "notes_on_the_results": {"notes": ["The remaining notes are on the crystal's structure and ground state.", "Learned potentials relaxed some other structures of this formula and put them higher, and DFT didn't calculate them, so one may still be lower."]}, "run_times": {"this_property": ["Our DFT code, r²SCAN single point with Bader charges (6 atoms, 1,152 k-points): 25 s on 4 vCPUs (Intel Xeon)."]}}